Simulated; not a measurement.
{"series": "Ti(C2H5)F3* + H* → TiF3* + C2H6*, on the clean faces of conductors", "what_changes": "the face", "about": "These values are gathered from the members' own records, and the series may have further members that aren't given here. A pair of members is compared in the methods that have both. The methods disagree on it if two put it in opposite orders, each by more than any stated margin, and it's otherwise too close to tell if one is within that margin. Signs are counted likewise. A percentage is null where the mean size is within the margin. Agreement between methods doesn't show that they're right.", "quantities": [{"quantity": "the reaction's energy, in eV", "methods_and_checks": ["Plane-wave PAW DFT. rev-vdW-DF2 made the structures and vibrations, from starts that learned potentials proposed, and r²SCAN+rVV10, optB88-vdW and RPBE are single points on those structures. optB88-vdW is close kin to rev-vdW-DF2, so their agreement shows little, and RPBE has no dispersion, so it binds large fragments too weakly. A star marks what is adsorbed. Each fragment is alone in its cell on a clean face, where a film that grows is crowded and rough. Energies are electronic, with no zero-point energy unless they say so. Against 9 binding energies of H, O and small molecules on Ru, Rh and Ir, derived from measurements, the mean absolute error was 0.33 eV (29% of the mean size) in rev-vdW-DF2, 0.49 (43%) in r²SCAN+rVV10, 0.33 (29%) in optB88-vdW and 0.29 (25%) in RPBE. In rev-vdW-DF2, all of them were too strong. RPBE's error is mostly that of NH₃ and two alkanes, which it binds too weakly or not at all. In rev-vdW-DF2, 7 differences between them of over 0.2 eV (0.61 on average) were 25% off, and 100% had the right sign. So rev-vdW-DF2 missed our pass mark (0.2 eV and 25%, with differences under 50% off and 85% right in sign). Trends between faces are barely tested. No measured case had a halogen, a precursor or a large ligand, or was on Mo or a compound. In all 26 whole reactions that were checked against tabulated enthalpies (of metal halides, carbonyls and RuO₄), all four methods put the way from the gaseous precursor to the film too far uphill, by a mean 1.6 to 1.9 eV a molecule (47% to 57% of the mean size). Their spread doesn't show this error, and how it's shared among the steps is unknown."], "members": [{"member": "Al₃Ti(110)", "note": "TiF3* has a moment in r²SCAN+rVV10 that differs from rev-vdW-DF2's by over 2 μB, so that energy may include the slab's own magnetism.", "rev-vdW-DF2": 0.07, "r²SCAN+rVV10": 0.03, "optB88-vdW": 0.05, "RPBE": -0.43}, {"member": "γ-TiAl(110)", "note": "TiF3* has a moment, but r²SCAN+rVV10 would make the whole slab a magnet. So that method ran without spin, and its energy includes rev-vdW-DF2's change with spin, of -0.01 eV. TiF3* has a moment in RPBE that differs from rev-vdW-DF2's by over 2 μB, so that energy may include the slab's own magnetism.", "rev-vdW-DF2": 0.49, "r²SCAN+rVV10": 0.69, "optB88-vdW": 0.47, "RPBE": 0.0}], "agreement": {"margin": 0.05, "all methods but RPBE": {"on_each_member's_sign": {"agree": 1, "disagree": 0, "too_close_to_tell": 1}, "on_each_pair's_order": {"agree": 1, "disagree": 0}}, "all methods": {"on_each_member's_sign": {"agree": 0, "disagree": 1, "too_close_to_tell": 1}, "on_each_pair's_order": {"agree": 1, "disagree": 0}}, "r²SCAN+rVV10 against rev-vdW-DF2": {"on_each_member's_sign": {"agree": 1, "disagree": 0, "too_close_to_tell": 1}, "on_each_pair's_order": {"agree": 1, "disagree": 0}, "mean_difference": 0.08, "mean_absolute_difference_as_percent_of_the_mean_size": 42.9, "mean_absolute_difference_in_changes_between_members_as_percent_of_their_mean_size": 57.1}, "optB88-vdW against rev-vdW-DF2": {"on_each_member's_sign": {"agree": 1, "disagree": 0, "too_close_to_tell": 1}, "on_each_pair's_order": {"agree": 1, "disagree": 0}, "mean_difference": -0.02, "mean_absolute_difference_as_percent_of_the_mean_size": 7.1, "mean_absolute_difference_in_changes_between_members_as_percent_of_their_mean_size": 0.0}, "RPBE against rev-vdW-DF2": {"on_each_member's_sign": {"agree": 0, "disagree": 1, "too_close_to_tell": 1}, "on_each_pair's_order": {"agree": 1, "disagree": 0}, "mean_difference": -0.495, "mean_absolute_difference_as_percent_of_the_mean_size": 176.8, "mean_absolute_difference_in_changes_between_members_as_percent_of_their_mean_size": 2.4}}}, {"quantity": "the barrier, as the rise from the reactants to the highest of them, the top and the products, in eV", "methods_and_checks": ["Plane-wave PAW DFT. rev-vdW-DF2 made the structures and vibrations, from starts that learned potentials proposed, and r²SCAN+rVV10, optB88-vdW and RPBE are single points on those structures. optB88-vdW is close kin to rev-vdW-DF2, so their agreement shows little, and RPBE has no dispersion, so it binds large fragments too weakly. A star marks what is adsorbed. Each fragment is alone in its cell on a clean face, where a film that grows is crowded and rough. Energies are electronic, with no zero-point energy unless they say so. Against 15 barriers of small molecules on Ru, Rh, Ir and NiAl, derived from measurements (three are those of functionals that match molecular beams, one of them RPBE), the mean absolute error was 0.41 eV (46% of the mean size) in rev-vdW-DF2, 0.50 (55%) in r²SCAN+rVV10, 0.35 (39%) in optB88-vdW and 0.16 (18%) in RPBE. On average rev-vdW-DF2 put the 7 from the gas 0.56 eV (77%) too low, the 5 splittings on the surface 0.29 eV (31%) too low and the 3 recombinations 0.28 eV (22%) too high. In rev-vdW-DF2, 29 differences between them of over 0.2 eV (0.87 on average) were 58% off, and 86% had the right sign. So rev-vdW-DF2 missed our pass mark (0.2 eV and 25%, with differences under 50% off and 85% right in sign). RPBE met it. Trends between faces are barely tested. No measured case had a halogen, a precursor or a large ligand, or was on Mo or a silicide. In all 26 whole reactions that were checked against tabulated enthalpies (of metal halides, carbonyls and RuO₄), all four methods put the way from the gaseous precursor to the film too far uphill, by a mean 1.6 to 1.9 eV a molecule (47% to 57% of the mean size). Their spread doesn't show this error, and how it's shared among the steps is unknown."], "members": [{"member": "Al₃Ti(110)", "note": "TiF3* has a moment in r²SCAN+rVV10 that differs from rev-vdW-DF2's by over 2 μB, so that energy may include the slab's own magnetism.", "rev-vdW-DF2": 0.76, "r²SCAN+rVV10": 0.78, "optB88-vdW": 0.75, "RPBE": 0.51}, {"member": "γ-TiAl(110)", "note": "TiF3* has a moment, but r²SCAN+rVV10 would make the whole slab a magnet. So that method ran without spin, and its energy includes rev-vdW-DF2's change with spin, of -0.01 eV. TiF3* has a moment in RPBE that differs from rev-vdW-DF2's by over 2 μB, so that energy may include the slab's own magnetism. ", "rev-vdW-DF2": 1.23, "r²SCAN+rVV10": 1.33, "optB88-vdW": 1.21, "RPBE": 1.03}], "agreement": {"margin": 0.05, "all methods but RPBE": {"on_each_member's_sign": {"agree": 2, "disagree": 0}, "on_each_pair's_order": {"agree": 1, "disagree": 0}}, "all methods": {"on_each_member's_sign": {"agree": 2, "disagree": 0}, "on_each_pair's_order": {"agree": 1, "disagree": 0}}, "r²SCAN+rVV10 against rev-vdW-DF2": {"on_each_member's_sign": {"agree": 2, "disagree": 0}, "on_each_pair's_order": {"agree": 1, "disagree": 0}, "mean_difference": 0.06, "mean_absolute_difference_as_percent_of_the_mean_size": 6.0, "mean_absolute_difference_in_changes_between_members_as_percent_of_their_mean_size": 17.0}, "optB88-vdW against rev-vdW-DF2": {"on_each_member's_sign": {"agree": 2, "disagree": 0}, "on_each_pair's_order": {"agree": 1, "disagree": 0}, "mean_difference": -0.015, "mean_absolute_difference_as_percent_of_the_mean_size": 1.5, "mean_absolute_difference_in_changes_between_members_as_percent_of_their_mean_size": 2.1}, "RPBE against rev-vdW-DF2": {"on_each_member's_sign": {"agree": 2, "disagree": 0}, "on_each_pair's_order": {"agree": 1, "disagree": 0}, "mean_difference": -0.225, "mean_absolute_difference_as_percent_of_the_mean_size": 22.6, "mean_absolute_difference_in_changes_between_members_as_percent_of_their_mean_size": 10.6}}}]}